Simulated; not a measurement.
{"material": "amorphous SiO₂/largely crystalline HfO₂ with an oxide layer of 75% Sr and 25% Lu", "family": "dipole layers between amorphous silica and largely crystalline hafnia", "design": {"dopant": "Sr", "codopant": "Lu", "share": 25}, "added_cations_1e14_per_cm2": {"Lu": 1.81, "Sr": 5.44}, "method": "Learned potentials made this structure. NEP89 quenched the two films, and PET-MAD relaxed them, and then, with every mass set to 25 u, melted the middle of the stack at 5000 K, held it at 3200 K for 4.5 ps, cooled it to 1400 K in 9 ps and then to 100 K, and relaxed it. r²SCAN at 500 eV (PAW, Γ point, dipole correction) then relaxed it for up to 12 steps, towards 0.12 eV/Å. Atoms tagged 0 stayed where the potentials put them, and those tagged 2 moved as one body. The undoped stacks' and crystalline oxides' values were calculated beforehand in the DFT code, with the same PAW files. A threshold shift is the vacuum step of a blank, which is the same stack with a layer of HfO₂, less this stack's.", "check_against_measurements": "This method missed its check: for six elements, differences between mean shifts were 0.32 V off, where 0.25 was allowed and predicting no change gives 0.44. That supports a large change's direction, and not its size. The other quantities are unchecked. No measured shift was compared for Lu. Measured with Sr alone, in other stacks: the most negative of five caps of unknown dose (Kirsch et al., Applied Physics Letters, 2008), whose shifts were 0.25 to 0.6 V in size (Sivasubramani et al., VLSI Symposium 2007).", "limits": "There is no silicon channel, gate metal or fixed charge, and the layer was put at the interface by hand. The potentials have no explicit long-range electrostatics. PET-MAD's energies favour large dipoles more than r²SCAN's do, so it probably exaggerates differences between layers. The slab's free faces can set its gap. The melt's height is fixed by an assumed volume for each oxide, which the added thickness mostly repeats.", "note": "This is one small glass. Its step scatters from glass to glass by 0.6 to 1.2 V, depending on the layer, so only the mean of many is a prediction. A state's shares are as the DFT code divides it among the atoms, and another division would give other shares.", "zero_of_the_shifts": "The blank only adds HfO₂ to HfO₂, which should shift nothing, yet its vacuum step lies 0.26 ± 0.05 V from that of the stack with no layer, for an unknown cause. So the zero of these shifts is unsure by about that much, and those from the blank were mostly more negative than the measured ones.", "threshold_shift_of_all_cells_V": {"mean": -1.041, "standard_error": 0.085, "cells": 128, "mean_from_the_stack_with_no_layer": -0.776}, "r2SCAN": {"vacuum_step_hafnia_less_silica_eV": -0.172, "slab_gap_eV": 4.065, "highest_filled_state_shares": {"Si": 0.0, "O": 0.86, "Hf": 0.01, "Lu": 0.1, "Sr": 0.02}, "lowest_empty_state_shares": {"Si": 0.21, "O": 0.71, "Hf": 0.01, "Lu": 0.01, "Sr": 0.06}, "threshold_shift_V": -1.693, "largest_force_left_eV_per_angstrom": 0.068, "dopants": {"Lu": {"effective_coordination_number": 4.78, "oxygen_bond_angstrom": 2.189, "share_of_its_oxygens_on_Si": 0.4, "share_of_its_oxygens_on_Hf": 0.7}, "Sr": {"effective_coordination_number": 5.42, "oxygen_bond_angstrom": 2.554, "share_of_its_oxygens_on_Si": 0.52, "share_of_its_oxygens_on_Hf": 0.56}}, "Si_O_Si_bridges": 41, "oxygens_on_one_Si": 14, "O_O_bonds": 0}, "structure_from_the_learned_potentials": {"cell_angstrom": [10.5, 10.5, 29.0], "elements": "Si O O O O Si O Si O O O O O O O O Si O O O O Si Si O Si Si Si Si O O O O O O O O O Si O O O Si Si O O O Si O Si Si Si Si O O Si O O O O O O O Si Si O O Si Si O Si O O O O O O O Hf O O O O O O Hf Hf Hf Hf Hf Hf Hf O O Hf Hf Hf Hf Hf Hf Hf Hf Hf Hf O O O O O Hf O O O Hf O O Hf O O O O O O O O O O O O O Hf O O Hf O O O O O Hf O O O O O O Lu Sr Sr O O O Sr O Sr Sr Sr O O Lu O O", "tags": "00000110011001011111111110001000100000011011111001110100100101001111111022111212111212111222212111111221221221112122111222122212221122221112211211111111111111111", "positions_angstrom": [[9.438, 1.567, 7.334], [3.667, 6.087, 7.493], [10.252, 8.343, 5.713], [7.912, 2.169, 7.486], [0.241, 3.894, 8.615], [5.314, 1.203, 12.544], [7.235, 1.169, 16.567], [0.986, 3.529, 7.241], [6.335, 0.138, 7.248], [6.606, 4.537, 10.33], [5.98, 1.334, 14.015], [3.45, 8.221, 9.016], [4.907, 9.695, 5.356], [1.936, 2.139, 10.348], [9.073, 8.654, 8.212], [0.035, 5.045, 13.068], [1.456, 5.306, 12.207], [5.301, 10.219, 11.972], [1.002, 5.569, 10.634], [7.327, 8.196, 13.538], [4.065, 8.713, 15.127], [6.316, 6.147, 10.433], [0.872, 0.908, 15.604], [2.226, 6.551, 12.855], [10.243, 5.01, 9.727], [6.342, 1.71, 7.603], [2.511, 9.424, 8.426], [1.383, 8.343, 5.917], [10.472, 0.816, 11.344], [2.467, 2.821, 7.364], [5.47, 8.047, 7.297], [5.261, 2.635, 6.787], [8.444, 3.243, 13.29], [9.355, 0.16, 6.553], [1.267, 4.969, 6.567], [10.402, 2.577, 6.478], [9.43, 6.233, 8.953], [3.481, 10.419, 5.768], [10.253, 1.352, 8.728], [1.747, 10.218, 9.597], [5.026, 6.35, 9.522], [2.72, 5.62, 6.247], [5.8, 3.115, 10.353], [9.291, 4.323, 10.891], [6.027, 2.064, 9.148], [5.851, 6.624, 11.916], [3.021, 2.802, 11.354], [7.583, 8.795, 5.968], [6.082, 9.27, 6.433], [3.435, 9.694, 16.256], [6.78, 6.718, 13.294], [8.913, 7.657, 9.51], [2.229, 6.995, 5.483], [3.754, 1.828, 12.477], [9.071, 9.065, 6.624], [2.196, 9.582, 5.198], [0.843, 1.253, 13.983], [1.453, 8.596, 7.523], [3.56, 4.339, 5.58], [7.33, 7.266, 9.842], [3.37, 10.364, 7.408], [9.47, 8.27, 10.856], [4.518, 7.212, 8.305], [3.714, 2.834, 6.267], [9.377, 10.105, 13.381], [8.109, 5.81, 12.873], [0.29, 0.164, 12.863], [9.04, 4.497, 12.518], [4.21, 3.441, 10.456], [0.801, 1.024, 9.968], [4.44, 0.448, 16.565], [3.457, 1.497, 5.337], [0.234, 9.777, 21.776], [3.738, 2.003, 21.984], [3.202, 8.854, 17.704], [1.925, 10.182, 15.834], [0.518, 0.948, 18.655], [7.237, 0.531, 23.364], [5.654, 3.308, 20.02], [7.232, 9.777, 21.777], [8.638, 0.427, 19.158], [8.964, 5.806, 19.733], [1.84, 6.036, 19.223], [5.484, 6.938, 23.795], [7.452, 4.284, 19.721], [3.736, 0.529, 23.363], [1.466, 7.456, 17.862], [8.633, 7.031, 18.098], [5.681, 1.95, 18.002], [1.985, 8.368, 22.26], [8.985, 3.121, 22.28], [8.983, 4.495, 23.749], [1.986, 1.681, 23.8], [10.455, 9.823, 19.646], [5.485, 8.368, 22.26], [3.755, 9.633, 19.613], [2.102, 2.268, 18.466], [7.544, 2.48, 15.025], [6.271, 5.542, 16.415], [0.244, 4.773, 19.611], [7.15, 9.586, 19.609], [7.234, 5.787, 23.374], [3.734, 5.788, 23.374], [6.774, 5.7, 18.414], [8.984, 6.937, 23.795], [5.483, 9.742, 23.727], [7.988, 6.587, 16.234], [1.983, 4.495, 23.749], [5.486, 3.12, 22.281], [6.12, 3.627, 15.767], [4.444, 6.045, 16.858], [5.625, 0.367, 19.152], [0.234, 5.787, 23.373], [10.388, 5.943, 17.6], [3.733, 4.528, 21.795], [0.236, 0.531, 23.363], [1.869, 8.794, 19.992], [9.912, 0.657, 16.22], [8.888, 8.534, 20.183], [0.234, 4.529, 21.793], [5.484, 4.496, 23.748], [7.235, 4.53, 21.794], [5.415, 8.496, 20.158], [0.235, 2.006, 21.984], [8.988, 9.74, 23.728], [1.984, 6.937, 23.793], [7.319, 8.598, 17.92], [3.735, 7.251, 21.978], [0.234, 7.251, 21.976], [8.985, 8.366, 22.26], [0.259, 3.434, 18.066], [9.152, 3.273, 20.176], [1.987, 3.12, 22.28], [8.986, 1.68, 23.802], [7.234, 7.25, 21.977], [7.237, 2.005, 21.986], [1.902, 3.428, 20.082], [1.58, 2.204, 16.31], [9.237, 1.851, 17.756], [5.488, 1.68, 23.802], [1.986, 9.742, 23.728], [7.463, 2.939, 18.217], [2.346, 4.599, 15.219], [3.73, 9.776, 21.775], [3.954, 2.984, 17.763], [0.454, 4.416, 16.114], [7.763, 9.816, 11.697], [4.056, 5.117, 19.354], [2.314, 3.934, 12.244], [6.23, 2.233, 11.638], [1.347, 9.468, 12.718], [10.152, 7.781, 13.462], [3.057, 0.894, 19.437], [3.712, 2.679, 15.167], [3.409, 8.628, 12.052], [6.577, 9.429, 15.648], [5.784, 6.182, 14.451], [1.558, 7.167, 15.941], [3.304, 6.456, 15.072], [10.303, 8.512, 18.096], [9.111, 3.226, 16.004]]}, "structure_after_r2SCAN": {"cell_angstrom": [10.5, 10.5, 29.0], "elements": "Si O O O O Si O Si O O O O O O O O Si O O O O Si Si O Si Si Si Si O O O O O O O O O Si O O O Si Si O O O Si O Si Si Si Si O O Si O O O O O O O Si Si O O Si Si O Si O O O O O O O Hf O O O O O O Hf Hf Hf Hf Hf Hf Hf O O Hf Hf Hf Hf Hf Hf Hf Hf Hf Hf O O O O O Hf O O O Hf O O Hf O O O O O O O O O O O O O Hf O O Hf O O O O O Hf O O O O O O Lu Sr Sr O O O Sr O Sr Sr Sr O O Lu O O", "tags": "00000110011001011111111110001000100000011011111001110100100101001111111022111212111212111222212111111221221221112122111222122212221122221112211211111111111111111", "positions_angstrom": [[9.438, 1.567, 7.334], [3.667, 6.087, 7.493], [10.252, 8.343, 5.713], [7.912, 2.169, 7.486], [0.241, 3.894, 8.615], [5.352, 1.175, 12.357], [7.228, 1.092, 16.339], [0.986, 3.529, 7.241], [6.335, 0.138, 7.248], [6.64, 4.528, 10.146], [6.046, 1.163, 13.814], [3.45, 8.221, 9.016], [4.907, 9.695, 5.356], [1.896, 2.142, 10.323], [9.073, 8.654, 8.212], [0.077, 4.999, 13.031], [1.493, 5.294, 12.153], [5.349, 10.248, 11.659], [1.026, 5.553, 10.59], [7.406, 8.159, 13.384], [4.012, 8.755, 14.718], [6.35, 6.127, 10.332], [0.877, 0.928, 15.374], [2.27, 6.556, 12.745], [10.254, 5.019, 9.706], [6.342, 1.71, 7.603], [2.511, 9.424, 8.426], [1.383, 8.343, 5.917], [10.388, 0.762, 11.255], [2.467, 2.821, 7.364], [5.47, 8.047, 7.297], [5.261, 2.635, 6.787], [8.542, 3.106, 13.116], [9.355, 0.16, 6.553], [1.267, 4.969, 6.567], [10.402, 2.577, 6.478], [9.43, 6.233, 8.953], [3.481, 10.419, 5.768], [10.253, 1.352, 8.728], [1.75, 10.227, 9.579], [5.017, 6.336, 9.5], [2.72, 5.62, 6.247], [5.792, 3.145, 10.271], [9.301, 4.319, 10.837], [6.014, 2.014, 9.14], [5.921, 6.55, 11.823], [3.034, 2.798, 11.263], [7.583, 8.795, 5.968], [6.082, 9.27, 6.433], [3.418, 9.686, 15.919], [6.844, 6.687, 13.181], [8.919, 7.652, 9.497], [2.229, 6.995, 5.483], [3.778, 1.781, 12.339], [9.071, 9.065, 6.624], [2.196, 9.582, 5.198], [0.83, 1.302, 13.768], [1.453, 8.596, 7.523], [3.56, 4.339, 5.58], [7.327, 7.271, 9.744], [3.37, 10.364, 7.408], [9.478, 8.238, 10.841], [4.518, 7.212, 8.305], [3.714, 2.834, 6.267], [9.357, 10.104, 13.364], [8.124, 5.699, 12.864], [0.243, 0.139, 12.763], [9.082, 4.437, 12.458], [4.195, 3.449, 10.334], [0.787, 1.012, 9.946], [4.415, 0.433, 16.241], [3.457, 1.497, 5.337], [0.226, 9.604, 21.391], [3.73, 1.83, 21.599], [3.257, 8.784, 17.327], [1.897, 10.174, 15.573], [0.536, 0.906, 18.431], [7.229, 0.357, 22.98], [5.654, 3.141, 19.65], [7.225, 9.603, 21.392], [8.635, 0.305, 18.865], [9.005, 5.663, 19.382], [1.869, 5.969, 18.926], [5.477, 6.764, 23.41], [7.466, 4.199, 19.368], [3.728, 0.356, 22.978], [1.491, 7.415, 17.564], [8.686, 6.942, 17.784], [5.633, 1.883, 17.771], [1.977, 8.195, 21.875], [8.978, 2.948, 21.895], [8.976, 4.322, 23.364], [1.978, 1.507, 23.415], [10.431, 9.728, 19.283], [5.477, 8.194, 21.875], [3.784, 9.526, 19.244], [2.128, 2.194, 18.141], [7.572, 2.391, 14.828], [6.283, 5.471, 16.173], [0.306, 4.693, 19.28], [7.143, 9.434, 19.235], [7.226, 5.614, 22.99], [3.726, 5.614, 22.989], [6.761, 5.662, 18.158], [8.976, 6.763, 23.41], [5.476, 9.568, 23.342], [8.076, 6.4, 15.944], [1.975, 4.322, 23.364], [5.478, 2.946, 21.896], [6.128, 3.602, 15.415], [4.454, 6.002, 16.637], [5.637, 0.212, 18.814], [0.227, 5.613, 22.988], [10.469, 5.904, 17.277], [3.725, 4.354, 21.41], [0.228, 0.357, 22.978], [1.865, 8.686, 19.562], [9.943, 0.689, 16.033], [8.883, 8.357, 19.783], [0.226, 4.355, 21.408], [5.477, 4.322, 23.364], [7.228, 4.356, 21.409], [5.41, 8.329, 19.771], [0.227, 1.832, 21.6], [8.98, 9.567, 23.343], [1.976, 6.763, 23.408], [7.342, 8.484, 17.534], [3.727, 7.078, 21.593], [0.226, 7.077, 21.592], [8.977, 8.193, 21.875], [0.299, 3.383, 17.747], [9.147, 3.099, 19.752], [1.979, 2.946, 21.895], [8.978, 1.506, 23.417], [7.227, 7.077, 21.592], [7.229, 1.832, 21.601], [1.927, 3.332, 19.749], [1.639, 2.205, 16.03], [9.228, 1.844, 17.585], [5.48, 1.506, 23.417], [1.978, 9.569, 23.343], [7.413, 2.918, 17.855], [2.361, 4.615, 14.971], [3.722, 9.602, 21.39], [3.961, 2.967, 17.441], [0.442, 4.358, 15.789], [7.826, 9.811, 11.618], [4.087, 5.07, 19.033], [2.378, 3.934, 12.182], [6.218, 2.353, 11.602], [1.302, 9.452, 12.627], [10.24, 7.786, 13.657], [3.152, 0.81, 19.022], [3.748, 2.71, 14.9], [3.434, 8.705, 12.102], [6.541, 9.442, 15.368], [5.767, 6.251, 14.308], [1.559, 7.244, 15.611], [3.338, 6.45, 14.852], [10.311, 8.458, 17.705], [9.098, 3.184, 15.798]]}, "run_times": ["melt and quench of 2 cells with the learned potential PET-MAD, 64 runs (161 atoms): 2,335 to 5,266 s each on 4 vCPUs (AMD EPYC, Intel Xeon).", "r²SCAN relaxation, 128 runs (161 atoms): 110 to 1,275 s each on 16 vCPUs (AMD EPYC, Intel Xeon).", "HSE06 single point, 4 runs (161 atoms): 382 to 676 s each on 16 vCPUs (AMD EPYC)."]}